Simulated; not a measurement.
{"formula": "FrCoF4", "space_group": "P-1", "property": "Bader charges", "method": {"name": "r²SCAN+U (U = 2.3 eV on Co), with Bader's analysis of the density", "program": "our DFT code", "known_error": "In our tests on over 100 crystals, our DFT code's and VASP's mean charges of an element differed by 0.01 e in the median, and by about 0.3 e at most, in perchlorates, where our DFT code's match a calculation with all the electrons."}, "notes": ["Sites are numbered by element in the order of the structure's list, and are given only where an element's atoms differ by 0.05 e or more.", "A Bader charge is not an oxidation state: in a salt it's usually smaller, and in an alloy it also counts how the atoms share the space.", "Our own script averages the atoms' charges, and gives any maximum of the density on a bond between two like atoms of a non-metal or metalloid to those atoms.", "The values leave out spin–orbit coupling.", "The remaining notes are on the crystal's structure and ground state.", "Nearly all the compounds of Fr from which the hull is built are copies of like elements' compounds, so a missing competing phase is likelier than usual.", "In our tests on five chlorides and bromides, the gap in r²SCAN with a U was up to 1.5 eV too narrow. We have tested no fluoride, whose gap may be several eV too narrow.", "r²SCAN+U can choose the wrong magnetic order, or give one to a crystal that really has none."], "caution": "The crystal's structure or ground state is in some doubt; see the notes after the results.", "values": {"mean_charges_e": {"Fr": 0.96, "Co": 1.96, "F": -0.73}, "charges_of_unlike_sites_e": {"F1": -0.74, "F2": -0.75, "F3": -0.74, "F4": -0.69}, "mean_basin_volumes_Å3": {"Fr": 40.0, "Co": 7.3, "F": 15.5}}, "structure": {"cell": {"a": 5.117, "b": 6.815, "c": 7.464, "alpha": 112.7, "beta": 108.53, "gamma": 92.9}, "sites": [["Fr", "2i", 0.0672, 0.1881, 0.3439], ["Co", "2i", 0.316, 0.6036, 0.1198], ["F", "2i", 0.0662, 0.3226, 0.9804], ["F", "2i", 0.291, 0.6385, 0.3748], ["F", "2i", 0.3563, 0.529, 0.8398], ["F", "2i", 0.5147, 0.1215, 0.7924]], "relaxed_in": "r²SCAN+U (U = 2.3 eV on Co)", "starting_structure": "a guess, made by putting other elements into another crystal's structure, with its cell estimated from like compounds, by learned potentials and a fit to DFT's volumes"}, "ground_state": {"method": "r²SCAN+U", "program": "our DFT code", "energy_above_hull_meV_per_atom": 23, "magnetic_order": "antiferromagnetic"}, "notes_on_the_results": {"notes": ["The remaining notes are on the crystal's structure and ground state.", "The crystal lies 23 meV per atom above another structure of this formula, one built by analogy with a form of CsFeF₄, in space group P4/nmm."]}, "run_times": {"this_property": ["Our DFT code, r²SCAN+U single point with Bader charges (24 atoms, 96 k-points, spin-polarised): 84 s on 16 vCPUs (Intel Xeon)."]}}